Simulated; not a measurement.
{"formula": "RbCOF3", "space_group": "P2_1/c", "property": "effective masses", "method": {"name": "r²SCAN without spin–orbit coupling or phonons, as the bare bands' conductivity masses, averaged over each edge's carriers at 300 K", "program": "The DFT code and BoltzTraP2 26.3.1", "known_error": "We have no test on bands as narrow as its holes', whose masses depend strongly on the functional, and whose real carriers often hop as small polarons, while in our tests the electrons' masses of 12 semiconductors were 8% off HSE06's."}, "notes": ["A carrier's mass is the harmonic mean over directions.", "The distance to the next band is the least at one k-point, among the states within 0.1 eV of the edge.", "Values are capped at 50 mₑ. A heavier mass is only rough, and the interpolation's noise can make it far too light.", "Coordinates of k are in the reciprocal axes of the conventional cell.", "The remaining notes are on the crystal's structure and ground state.", "The gap of a halide in r²SCAN is typically 25 to 35% too narrow, by our tests."], "caution": "Some of these results are doubtful; see the notes after them.", "values": {"electron_mass_mₑ": 0.58, "electron_masses_by_direction_mₑ": {"at 3° from the normal to the ab plane": 0.56, "along b": 0.57, "at 3° from a": 0.6}, "electron_density_of_states_mass_mₑ": 0.57, "effective_density_of_conduction_states_at_300_K_per_cm3": 1.1e+19, "conduction_bottom_at": "Γ", "distance_to_the_next_conduction_band_eV": 1.69, "hole_mass_mₑ": "over 50", "hole_masses_by_direction_mₑ": {"along b": 35, "normal to the bc plane": 45, "along c": "over 50"}, "hole_density_of_states_mass_mₑ": 47, "effective_density_of_valence_states_at_300_K_per_cm3": 8.1e+21, "valence_top_at": "near k = (0.29, 0.33, 0.28)", "distance_to_the_next_valence_band_eV": 0.0}, "structure": {"cell": {"a": 5.709, "b": 7.339, "c": 8.872, "beta": 90.86}, "sites": [["Rb", "4e", 0.2294, 0.1573, 0.1751], ["C", "4e", 0.2396, 0.7, 0.0746], ["O", "4e", 0.0628, 0.7073, 0.5873], ["F", "4e", 0.2659, 0.6038, 0.9396], ["F", "4e", 0.2769, 0.5634, 0.1852], ["F", "4e", 0.4574, 0.702, 0.5845]], "relaxed_in": "r²SCAN", "starting_structure": "a calculated one from the Materials Project"}, "ground_state": {"method": "r²SCAN", "program": "dft", "energy_above_hull_meV_per_atom": 0, "magnetic_order": "none"}, "notes_on_the_results": {"notes": ["Holes, whose edge lies at a point near k = (0.29, 0.33, 0.28): 35.3 mₑ along b, 45.4 normal to the bc plane and 250 along c, with a harmonic mean of 55. Their density-of-states mass, with all bands and valleys, is 47.1 mₑ. At the edge's own wavevector, the next band lies 0.02 eV lower. Among the states within 0.1 eV of the edge, that vertical distance falls to zero.", "HSE06 puts the valence top at Γ, so the holes' masses may differ from these.", "A check of the slopes at some points suggests that the interpolation makes the holes about 7% too light."]}, "run_times": {"this_property": ["r²SCAN single point with band energies, 5 runs (24 atoms, 24 k-points): from 7 s (bands at 52 k-points) to 15 s (bands at 320 k-points) on 16 vCPUs (AMD EPYC), summing to 59 s.", "r²SCAN single point with band energies (24 atoms, 24 k-points, bands at 1 k-point): 25 s on 4 vCPUs (Intel Xeon).", "BoltzTraP2, band interpolation and Boltzmann transport (24 atoms, 9 bands, 359 irreducible k-points): 5 s on 4 vCPUs (AMD EPYC).", "Together these used 18 vCPU-minutes."]}}